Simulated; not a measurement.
{"formula": "SrNiO3", "space_group": "P6_3mc", "property": "spontaneous polarisation and its reversal", "method": {"name": "r²SCAN+U (U = 2.4 eV on Ni), by the Berry phase along a path from a relaxed non-polar structure, at 0 K", "program": "The DFT code, with our own scripts for that structure, the path, the branch and the barrier", "known_error": "In our tests on 22 ferroelectric phases, the polarisation at 0 K was typically 28% from the one measured at finite temperature and usually too high, by half or more in all five with barriers under 5 meV per atom. At worst it was 6.6 times the measured one in SrBi₂Ta₂O₉ and 3.5 times in Sn₂P₂S₆, or 1.9 and 2.3 times other published values, which we took up only after seeing those misses. No measurement tests the barrier or the field."}, "notes": ["The polarisation is the change from the reference, a non-polar structure halfway to the reversed crystal, on the one branch that the Berry phase follows over 5 points of a path from there to the crystal, which are interpolated and not relaxed. It is the charge that this route carries, and one that moves other atoms, or turns whole molecules, can give another size or the opposite sign.", "The reference was relaxed with its symmetry held, and is given with its own axes, origin and order of sites.", "The shifts of the crystal's sites run from the reference to the crystal, and are measured from the mean of the O atoms.", "The reference is the top of the path. Another route could be easier.", "The ideal field comes from the path's steepest slope of the energy against the polarisation, with the whole crystal turning over at once. Real crystals switch at far lower fields, by moving the walls between domains, if they don't break down first.", "Of four far references that were found, DFT was given only the one that a learned potential, PET-OMat, chose after relaxing each itself. No value here is the potential's.", "References were sought only in the crystal's primitive cell. An antipolar order that needs a larger cell wasn't tried, and could lie far lower, even below the crystal.", "The remaining notes are on the crystal's structure and ground state.", "In a compound of low-spin Fe, Co or Ni without moments, the gap in r²SCAN+U can be too wide as well as too narrow."], "caution": "Some of these results are doubtful; see the notes after them.", "values": {"spontaneous_polarisation_μC_per_cm2": 22.3, "switching_barrier_upper_bound_meV_per_atom": 1.6, "polar_well_depth_upper_bound_meV_per_atom": 1.6, "ideal_switching_field_upper_bound_MV_per_cm": 1.4, "its_components_along_the_axes_μC_per_cm2": {"c": 22.3}, "quanta_between_branches_μC_per_cm2": {"c": 63.8}, "shifts_along_the_polarisation_Å": {"Sr": 0.3, "Ni": 0.01, "O": 0.0}, "reference_band_gap_eV": 1.76, "reference_energy_above_the_crystal_meV_per_atom": 1.6, "reference_structure": {"space_group": "P6_3/mmc", "cell": {"a": 5.379, "c": 4.734}, "sites": [["Sr", "2c", "1/3", "2/3", 0.25], ["Ni", "2a", 0, 0, 0], ["O", "6h", 0.8459, 0.6918, 0.25]]}}, "structure": {"cell": {"a": 5.386, "c": 4.765}, "sites": [["Sr", "2b", "1/3", "2/3", 0], ["Ni", "2a", 0, 0, 0.1888], ["O", "6c", 0.1532, 0.8468, 0.4371]], "relaxed_in": "r²SCAN+U (U = 2.4 eV on Ni)", "starting_structure": "a calculated one from the Alexandria database"}, "ground_state": {"method": "r²SCAN+U", "program": "dft", "energy_above_hull_meV_per_atom": 16, "magnetic_order": "none"}, "notes_on_the_results": {"notes": ["The path has a gap at every point that was calculated.", "The search went on to far references, which take a large shear, or a shift of over 1.2 Å for some atom or 0.56 Å as a root mean square. Their paths' values are printed only for comparison, since a real crystal may well not switch by so long a route.", "A far one, in space group P6_322, lies 54.2 meV per atom above the crystal. Its unrelaxed path's barrier is 54.2 meV per atom, and it carries 41.5 μC/cm².", "The remaining notes are on the crystal's structure and ground state.", "The crystal lies 16 meV per atom above another structure of this formula, one from our own calculations in space group Pnma."]}, "run_times": {"this_property": ["r²SCAN+U relaxation, 2 runs (10 atoms, 5×5×5 k-mesh): 11 s (5 steps) and 15 s (6 steps) on 4 vCPUs (AMD EPYC).", "r²SCAN+U single point, 2 runs (10 atoms, 392 k-points): 8 to 11 s each on 4 vCPUs (Intel Xeon).", "r²SCAN+U single point with band energies, 4 runs (10 atoms, 392 k-points): from 9 s (bands at 20 k-points) to 25 s (bands at 69 k-points) on 4 vCPUs, summing to 65 s.", "r²SCAN+U single point with Berry-phase polarisation, 14 runs (10 atoms, 252 k-points): 8 to 12 s each on 4 vCPUs, summing to 2.5 min.", "The learned potential PET-OMat, screening of polarisation-switching paths (10 atoms, 4 paths): 19 s on 4 vCPUs (AMD EPYC).", "Together these used 19 vCPU-minutes."]}}